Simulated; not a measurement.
{"formula": "Na3LaU2N6", "space_group": "C2/m", "property": "relaxed structure and formation energy", "method": {"name": "r²SCAN", "program": "dft", "known_error": "On compounds of Pa to Cm in our tests, with or without rVV10, it missed over 50 measured formation enthalpies by 0.07 to 0.08 eV per atom and 147 volumes by 2.2% on average. Its competing phases and elements may have used any of our builds. Put on one zero, their energies agreed within 0.13 meV per atom in nine of ten, but about one magnetic run in fifty ended in another state."}, "notes": ["A learned potential took the relaxation's first steps, and DFT finished it. No distortion of lower symmetry was looked for, except any that an order of spins or orbitals brings, so the crystal may be unstable against one.", "The values with spin–orbit coupling rest on a further run, with no atom moved. All the others leave it out. With Pa to Cm we haven't tested the coupling's effect on the formation energy against measurement, and it can differ much between functionals and between programs.", "The hull is built from a list of measured and predicted phases of these elements, in the same method. Most of those were relaxed by a learned potential and then loosely by DFT, which in a few left the potential's cell as it was.", "In our tests the cohesive energies of Th to Cm missed by up to 1 eV per atom.", "A label such as Na1 counts that element's sites, in the structure's order.", "The formation energy is relative to bcc Na, double hcp La, α-U and N₂ molecules.", "Our list of phases has no other structure of this formula, so none was compared.", "In our tests against measurement, r²SCAN bound U₂N₃ too strongly, by 0.12 to 0.15 eV per atom, though it had UN's formation energy right.", "Uranium has no stable isotope, so this crystal is radioactive.", "With spin–orbit coupling a gap in r²SCAN is usually too narrow, so it needn't be nearer the real one than the gap without."], "values": {"formation_energy_eV_per_atom": -1.171, "energy_above_hull_meV_per_atom": 0, "cohesive_energy_eV_per_atom": 5.07, "band_gap_eV": 1.04, "gap_is_direct": true, "least_direct_gap_eV": 1.04, "density_g_per_cm3": 6.8, "volume_Å3_per_atom": 15.63, "magnetic_order": "none", "formation_energy_with_spin_orbit_eV_per_atom": -1.203, "band_gap_with_spin_orbit_eV": 0.82, "least_direct_gap_with_spin_orbit_eV": 0.82, "dimensions_of_bonding": 3, "is_polar": false, "nearest_neighbours_Å": {"U–N": 2.01, "Na–N": 2.45, "La–N": 2.51}, "neighbours": {"Na1": "6 N (4 at 2.58 and 2 at 2.86 Å) [NaN₆ octahedron, uneven bonds, angles 75 to 105°]", "Na2": "6 N (5 at 2.45 to 2.78 and 1 at 3.15 Å) [NaN₆ octahedron, uneven bonds, angles 79 to 100°]", "La": "6 N (2 at 2.51 and 4 at 2.53 Å), 6 Na (2 at 3.48 and 4 at 3.59 Å), 2 La at 3.59 Å and 4 U at 3.59 Å", "U": "6 N at 2.01 to 2.35 Å, 6 Na at 3.42 to 3.53 Å, 4 U (2 at 3.51 and 2 at 3.59 Å) and 2 La at 3.59 Å [UN₆ octahedron, uneven bonds, angles 77 to 106°]", "N1": "2 U at 2.24 Å, 3 Na (1 at 2.45 and 2 at 2.78 Å) and 1 La at 2.51 Å", "N2": "3 U (1 at 2.14 and 2 at 2.35 Å) and 3 Na (2 at 2.71 and 1 at 2.86 Å)", "N3": "1 U at 2.01 Å, 2 La at 2.53 Å and 3 Na (2 at 2.58 and 1 at 3.15 Å)"}, "shortest_distances_of_other_pairs_Å": {"Na–Na": 3.39}, "lowest_mixture_of_other_formulas": [{"formula": "Na4LaU3N8", "space_group": "R-3m", "share_of_atoms": 0.8, "formation_energy_eV_per_atom": -1.193, "structure_is_from": "Alexandria"}, {"formula": "La2UN4", "space_group": "Pbam", "share_of_atoms": 0.117, "formation_energy_eV_per_atom": -1.7, "structure_is_from": "Alexandria"}, {"formula": "NaN2", "space_group": "P4/mmm", "share_of_atoms": 0.05, "formation_energy_eV_per_atom": -0.142, "structure_is_from": "OQMD"}, {"formula": "Na", "share_of_atoms": 0.033}], "energy_above_that_mixture_meV_per_atom": -11}, "structure": {"cell": {"a": 15.347, "b": 3.588, "c": 6.962, "beta": 101.88}, "sites": [["Na", "2a", 0, 0, 0], ["Na", "4i", 0.3257, 0, 0.6605], ["La", "2c", 0, 0, 0.5], ["U", "4i", 0.331, 0, 0.1649], ["N", "4i", 0.1644, 0, 0.6401], ["N", "4i", 0.1898, 0, 0.057], ["N", "4i", 0.4648, 0, 0.2397]], "relaxed_in": "r²SCAN", "before_relaxation": {"source": "a calculated one from the Alexandria database", "space_group": "C2/m", "cell": {"a": 15.485, "b": 3.592, "c": 7.009, "beta": 102.07}, "sites": [["Na", "2a", 0, 0, 0], ["Na", "4i", 0.3262, 0, 0.6615], ["La", "2c", 0, 0, 0.5], ["U", "4i", 0.3314, 0, 0.1648], ["N", "4i", 0.164, 0, 0.6417], ["N", "4i", 0.1891, 0, 0.0522], ["N", "4i", 0.4656, 0, 0.2427]]}}, "notes_on_the_results": {"notes": ["Through its 6 N, Na1 shares edges with 6 Na, 2 La and 4 U, and corners with 4 La and 2 U. Through its 6 N, Na2 shares edges with 6 Na, 2 La and 4 U, and corners with 1 La and 5 U. Through its 6 N, La shares edges with 6 Na, 2 La and 4 U, and corners with 6 Na. Through its 6 N, U shares edges with 6 Na, 2 La and 4 U, and corners with 6 Na.", "The relaxed crystal is itself among the listed phases, one from Alexandria.", "No moments survive from a start with parallel spins.", "The band gap is direct, at the zone-boundary point k = (0, 0, 0.5). Here k is in the reciprocal axes of the conventional cell.", "At its size, the gap in r²SCAN is typically 20 to 40% too narrow, by our tests, and can be under half the real one."]}, "run_times": {"relaxation_and_ground_state": ["The learned potential PET-OMat, first guess at the structure, which DFT may not use (12 atoms): 12 s on 4 vCPUs (AMD EPYC).", "r²SCAN single point, 3 runs (12 atoms): from 9 s (36 k-points) to 34 s (240 k-points) on 4 vCPUs (Intel Xeon), summing to 62 s.", "r²SCAN relaxation (12 atoms, 60 k-points, 11 steps): 2.8 min on 4 vCPUs (Intel Xeon).", "r²SCAN single point with band energies (12 atoms, 60 k-points, bands at 103 k-points): 5 s on 16 vCPUs (AMD EPYC).", "r²SCAN single point with band energies (12 atoms, 60 k-points, bands at 28 k-points): 15 s on 4 vCPUs (Intel Xeon).", "r²SCAN+SOC single point with band energies, 2 runs (12 atoms, 36 k-points): 7 s (bands at 10 k-points) and 21 s (with a search for the band edges over many further k-points) on 16 vCPUs.", "Together these used 26 vCPU-minutes."]}}